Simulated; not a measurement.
{"formula": "Hf2Co2Ir", "space_group": "P4/mbm", "property": "electric field gradients and quadrupole couplings", "method": {"name": "r²SCAN", "program": "dft", "known_error": "These runs use the DFT code's usual PAW data, as the ground state did."}, "notes": ["The gradients are for atoms at rest. Vzz is the tensor's principal value of largest size. A coupling is the size of eQVzz/h, for the isotope's tabulated quadrupole moment Q (Stone, IAEA, INDC(NDS)-0833, 2021).", "Spin–orbit coupling is left out, which can move the gradients at and beside Hf and Ir. In our tests it moved some heavy elements' by next to nothing, and Bi's in Bi₂Se₃ by over half.", "The gradients are those of the magnetic state, whose order, uneven filling of the orbitals or slight distortion can give a site a gradient or an asymmetry that the structure's symmetry forbids. Where it makes a site's atoms differ, the largest is given. An NQR line leaves out the hyperfine field of that order, which would split it.", "The remaining notes are on the crystal's structure and ground state.", "r²SCAN puts the magnetic metals Cr, Fe and Co too low in energy beside many of their compounds, so one that has been made can seem unstable, most of all where that element is among its competing phases.", "r²SCAN can give a metal moments that are too large, or that the real one lacks, and can choose the wrong order."], "caution": "Some of these results are doubtful; see the notes after them.", "structure": {"cell": {"a": 6.84, "c": 3.232}, "sites": [["Hf", "4g", 0.1862, 0.6862, 0], ["Co", "4h", 0.3839, 0.8839, 0.5], ["Ir", "2b", 0, 0, 0.5]], "relaxed_in": "r²SCAN", "starting_structure": "a calculated one from the Alexandria database"}, "values": {"sites": {"Hf": {"Vzz_1e21_V_per_m2": -8.14, "asymmetry": 0.26, "isotope": "177Hf", "quadrupole_coupling_size_MHz": 663, "highest_NQR_line_MHz": 141}, "Co": {"Vzz_1e21_V_per_m2": 3.25, "asymmetry": 0.66, "isotope": "59Co", "quadrupole_coupling_size_MHz": 33.0, "highest_NQR_line_MHz": 6.74}, "Ir": {"Vzz_1e21_V_per_m2": 21.0, "asymmetry": 0.0, "Vzz_axis": "along c", "isotope": "191Ir", "quadrupole_coupling_size_MHz": 414, "highest_NQR_line_MHz": 207}}}, "ground_state": {"method": "r²SCAN", "program": "dft", "energy_above_hull_meV_per_atom": 173, "magnetic_order": "antiferromagnetic", "kind_of_order_is_decided_in_this_method": false}, "notes_on_the_results": {"notes": ["By Löwdin's projections in the DFT code, Ir's d orbitals hold 8.02 electrons, and dxy + dx²−y² − (dxz + dyz)/2 − dz² is −0.01, with z along the axis of Vzz. These counts move charge from anions to cations, so they compare only between sites with like neighbours, and to about 0.03 electron. A positive imbalance makes Vzz more positive, but uneven p orbitals, which aren't counted, often outweigh it.", "The gradient at Ir is less sure than the known error says.", "At Hf and Co, a coarser mesh of k-points may change the gradient by up to a quarter, or by 0.04 × 10²¹ V/m² where it is small.", "The remaining notes are on the crystal's structure and ground state.", "The magnetic order is undecided, since the lowest states are too close to rank with confidence."]}, "run_times": {"this_property": ["r²SCAN single point with electric field gradients (10 atoms, 2,600 k-points, spin-polarised): 4.5 min on 16 vCPUs (Intel Xeon).", "r²SCAN single point with electric field gradients on a coarser k-mesh as a check (10 atoms, 1,200 k-points, spin-polarised): 2.9 min on 16 vCPUs (Intel Xeon).", "r²SCAN single point (10 atoms, 550 k-points, spin-polarised): 86 s on 16 vCPUs (Intel Xeon).", "Together these used 2.4 vCPU-hours."]}}